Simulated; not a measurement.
{"formula": "CdV2O6", "space_group": "C2/m", "property": "relaxed structure and formation energy", "method": {"name": "r²SCAN", "program": "dft", "known_error": "On oxides and halides in our tests, it missed measured formation enthalpies by 0.07 eV per atom and volumes by 1% on average. Its competing phases and elements may have used one too. Put on one zero, their energies agreed within 0.13 meV per atom in nine of ten, but about one magnetic run in fifty ended in another state."}, "notes": ["The hull is built from a list of measured and predicted phases of these elements, in the same method. Most of those were relaxed by a learned potential and then loosely by DFT, which in a few left the potential's cell as it was.", "In our tests the cohesive energies of 22 transition metals missed by 0.4 eV per atom on average, and a compound carries its elements' errors in proportion.", "A label such as O1 counts that element's sites, in the structure's order.", "The formation energy is relative to hcp Cd, bcc V and O₂ molecules.", "The relaxed crystal is itself among the listed phases, one from the Materials Project.", "In our tests on thirteen oxides of pentavalent V, the gap in r²SCAN was from 13% narrower than the measured one to 30% wider, and more often wider."], "values": {"formation_energy_eV_per_atom": -2.302, "energy_above_hull_meV_per_atom": 0, "cohesive_energy_eV_per_atom": 5.35, "band_gap_eV": 2.93, "gap_is_direct": true, "least_direct_gap_eV": 2.93, "density_g_per_cm3": 4.2, "volume_Å3_per_atom": 13.62, "magnetic_order": "none", "dimensions_of_bonding": 3, "is_polar": false, "nearest_neighbours_Å": {"V–O": 1.63, "Cd–O": 2.23}, "neighbours": {"Cd": "6 O (2 at 2.23 and 4 at 2.31 Å) [CdO₆ octahedron, angles 78 to 102°]", "V": "5 O at 1.63 to 2.00 Å", "O1": "1 V at 1.63 Å and 1 Cd at 2.23 Å (V–O–Cd 139°)", "O2": "3 V (2 at 1.88 and 1 at 2.00 Å)", "O3": "1 V at 1.68 Å and 2 Cd at 2.31 Å"}, "shortest_distances_of_other_pairs_Å": {"V–V": 3.12, "Cd–V": 3.57, "Cd–Cd": 3.59}, "lowest_mixture_of_other_formulas": [{"formula": "Cd2V2O7", "space_group": "C2/m", "share_of_atoms": 0.611, "formation_energy_eV_per_atom": -2.172, "structure_is_from": "the Materials Project"}, {"formula": "V2O5", "space_group": "P4/n", "share_of_atoms": 0.389, "formation_energy_eV_per_atom": -2.478, "structure_is_from": "our own calculations"}], "energy_above_that_mixture_meV_per_atom": -11}, "measured": ["Measured at an unlisted temperature: a = 9.359 Å, b = 3.568 Å, c = 6.980 Å and β = 112.00° (Bulletin de la Societe Chimique de France, page 736, 1969; COD 1527174). The relaxed volume is 13.4% larger. In the measured cell, the relaxed fractional coordinates put the farthest atom 0.51 Å from its measured place.", "Measured: density 4280 kg/m³.", "Measured: volume 12.01 Å³/atom (diffraction)."], "structure": {"cell": {"a": 9.895, "b": 3.593, "c": 7.074, "beta": 102.87}, "sites": [["Cd", "2a", 0, 0, 0], ["V", "4i", 0.2346, 0, 0.674], ["O", "4i", 0.0844, 0, 0.7325], ["O", "4i", 0.2477, 0, 0.3963], ["O", "4i", 0.3605, 0, 0.8777]], "relaxed_in": "r²SCAN", "before_relaxation": {"source": "a calculated one from the Materials Project", "space_group": "C2/m", "cell": {"a": 9.87, "b": 3.6, "c": 7.091, "beta": 103.12}, "sites": [["Cd", "2a", 0, 0, 0], ["V", "4i", 0.2329, 0, 0.6729], ["O", "4i", 0.0802, 0, 0.7294], ["O", "4i", 0.249, 0, 0.397], ["O", "4i", 0.359, 0, 0.8794]]}}, "notes_on_the_results": {"notes": ["DFT reaches this structure both by itself and after a learned potential has taken the relaxation's first steps. No distortion of lower symmetry was looked for, except any that an order of spins or orbitals brings, so the crystal may be unstable against one.", "Through its 6 O, Cd shares edges with 2 Cd, and corners with 6 V. Through its 5 O, V shares edges with 2 V, and corners with 3 Cd and 2 V (V–O–V 145°).", "The V₂O₅ in the mixture lies 12 meV per atom below a measured form, which is in space group Pmmn (COD 2020756).", "Another structure of this formula, a measured one (COD 1527174) in space group C2/m too, lies 1 meV per atom above the crystal, which counts as a tie, and its volume is about 13% smaller.", "No moments survive from a start with parallel spins.", "The band gap is direct, at the zone-boundary point k = (0.5, 0.5, 0). Here k is in the reciprocal axes of the conventional cell."]}, "run_times": {"relaxation_and_ground_state": ["The learned potential PET-OMat, first guess at the structure, which DFT may not use (9 atoms): 9 s on 4 vCPUs (Intel Xeon).", "r²SCAN single point, 3 runs (9 atoms): from 16 s (100 k-points, spin-polarised) to 23 s (80 k-points, spin-polarised) on 4 vCPUs (AMD EPYC), summing to 56 s.", "r²SCAN relaxation, 3 runs (9 atoms): from 10 s (100 k-points, 2 steps) to 27 s (60 k-points, 5 steps) on 4 vCPUs (AMD EPYC), summing to 59 s.", "r²SCAN single point with band energies, 2 runs (9 atoms, 100 k-points): 9 s (bands at 42 k-points) and 14 s (bands at 153 k-points) on 4 vCPUs (AMD EPYC).", "Together these used 9.8 vCPU-minutes."]}}